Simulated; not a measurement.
{"formula": "Ni3Mn3Te2O16", "space_group": "Cm", "property": "band gap", "method": {"name": "HSE06, without phonons or spin–orbit coupling, but for the values that name the coupling", "program": "dft", "known_error": "In our tests on 44 magnetic insulators of 3d metals, HSE06 missed the measured gap, mostly an edge of absorption, by 0.7 eV on average, and was usually too wide."}, "notes": ["The least direct gap is taken within one spin.", "HSE06 can hold up moments and open a false gap in a compound that is really a metal, as many with one d electron or a mixed valence are.", "That is with the moments along c, and is only an estimate, since a magnet's band edges may be other states in the two methods.", "Coordinates of k are in the reciprocal axes of the conventional cell.", "The remaining notes are on the crystal's structure and ground state.", "r²SCAN+U can choose the wrong magnetic order, or give one to a crystal that really has none."], "caution": "The crystal's structure or ground state is in some doubt; see the notes after the results.", "structure": {"cell": {"a": 10.116, "b": 5.692, "c": 9.077, "beta": 92.38}, "sites": [["Ni", "2a", 0, 0, 0], ["Ni", "4b", 0.0818, 0.2519, 0.4977], ["Mn", "2a", 0.3341, 0, 0.5019], ["Mn", "4b", 0.2536, 0.2517, 0.9991], ["Te", "2a", 0.502, 0, 0.7743], ["Te", "2a", 0.8384, 0, 0.2762], ["O", "2a", 0.0073, 0, 0.3786], ["O", "2a", 0.1701, 0, 0.5915], ["O", "2a", 0.1795, 0, 0.0947], ["O", "2a", 0.3407, 0, 0.8912], ["O", "2a", 0.4941, 0, 0.4026], ["O", "2a", 0.6434, 0, 0.6274], ["O", "2a", 0.6873, 0, 0.1233], ["O", "2a", 0.8225, 0, 0.8957], ["O", "4b", 0.0868, 0.2533, 0.8805], ["O", "4b", 0.2576, 0.2568, 0.3856], ["O", "4b", 0.4007, 0.27, 0.135], ["O", "4b", 0.4157, 0.2197, 0.6342]], "relaxed_in": "r²SCAN+U (U = 2.4 eV on Ni and 1.7 eV on Mn)", "starting_structure": "a calculated one from the Alexandria database"}, "values": {"band_gap_eV": 1.38, "gap_type": "between opposite spins", "valence_top_at": "zone-boundary point k = (0.5, 0.5, −0.5)", "conduction_bottom_at": "zone-boundary point k = (0.5, 0.5, −0.5)", "least_direct_gap_eV": 1.81, "least_direct_gap_at": "zone-boundary point k = (0.5, 0.5, −0.5)", "band_gap_with_spin_orbit_eV": 1.38, "sizes_of_the_largest_moments_within_atomic_spheres_μB": {"Mn": 2.65, "Ni": 1.67, "O": 0.13}}, "ground_state": {"method": "r²SCAN+U", "program": "dft", "energy_above_hull_meV_per_atom": 109, "band_gap_eV": 0.14, "band_gap_with_spin_orbit_eV": 0.14, "magnetic_order": "ferrimagnetic", "kind_of_order_is_decided_in_this_method": false}, "notes_on_the_results": {"notes": ["The valence top is in the minority spin, and the conduction bottom in the other.", "Spin–orbit coupling doesn't change the gap in r²SCAN+U on this structure, and so is taken not to change HSE06's.", "The coupling changes the ground state's gap by at most a third, and on average narrows its direct gaps by under a third of the least one, so the bands are taken not to be inverted by it.", "The remaining notes are on the crystal's structure and ground state.", "The magnetic order is undecided, since the lowest states are too close to rank with confidence."]}, "run_times": {"this_property": ["HSE06 single point with band energies, 2 runs (24 atoms, 30 k-points, bands at 7 k-points, spin-polarised): 97 s each on 16 vCPUs (AMD EPYC)."]}}